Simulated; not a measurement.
{"material": "amorphous Lu₀.₆Zr₀.₄O₁.₇ on GaN", "family": "amorphous insulators on GaN and silicon carbide", "design": {"channel": "GaN", "host": "Lu", "guest": "Zr", "share": 0.4, "nitrogen": 0}, "what": "one cell of amorphous Lu₀.₆Zr₀.₄O₁.₇", "formula": "Lu22Zr15O63", "method": "Quenched from the melt with the learned potential PET-MAD, which also gave the vibrations, and relaxed with its cell in r²SCAN (our DFT code). The gap with vibrations is from one snapshot, so its difference from the gap at rest is noisy. A gap is at Γ. It passes over one filled level for every 20 anions, and up to as many empty ones that are spread over fewer than ten atoms. The optical permittivity is from r²SCAN in VASP.", "check_against_measurements": {"summary": "Barriers for holes were compared with 18 photoemission values from three groups, mostly of simple oxides on GaN. A change of insulator within one group's values was 0.63 eV off, against 1.03 eV for predicting no change, but among the metal oxides alone it was hardly better than predicting no change. Barriers for electrons failed the same check (1.6 eV off, no better than no change), and oxynitrides, the interface's own dipole and the other properties are unchecked.", "properties": {"barrier for holes": {"bar": "missed, with an error in a change of 0.63 eV, where 0.5 was allowed and predicting no change gives 1.03", "least_change_taken_as_resolved": "0.65 eV"}}, "failed": {"barrier for electrons": "an error in a change of 1.63 eV, against a bar of 0.50 and 1.60 for predicting no change"}}, "known_limit": "Against 12 measured cases on GaN and SiC, ten of this method's conduction edges were within about 0.8 eV, as often high as low. MgO's was about 3 eV too low, and that of an oxide of Al and Ti 1.5 eV too high. So a change in the barrier for electrons between insulators was no better than predicting none.", "caveats": ["By our own rule, a cell is partly crystallised if its cations' strongest Bragg peak is over half a perfect crystal's. Glassy ones have 0.15 to 0.4 of it, and some lie between.", "The hybrid's gaps of these glasses can miss those of real films by about 2 eV either way. Silica's is 9.9 eV against a measured 8.9 (Afanas'ev and Stesmans, 2000), and MgO's barriers on GaN are 2.3 eV for holes and 0.1 for electrons, against a measured 1.2 and 2.8 (Supardan and colleagues, 2019)."], "quench_ps": 15.0, "partly_crystallised": false, "density_g_cm3": 7.394, "optical_permittivity_zz": 3.855, "gap_ev": {"r2scan": 4.247, "hse06": 5.38, "dielectric_dependent_pbe0": 6.226, "dielectric_dependent_pbe0_with_vibrations": 6.011}, "cations": {"Lu": {"anions_around": 6.545, "median_bond_angstrom": 2.239}, "Zr": {"anions_around": 5.8, "median_bond_angstrom": 2.101}}, "largest_force_left_ev_angstrom": 0.032, "structure_from_learned_potential": {"lattice_angstrom": [[11.188, 0.0, 0.0], [0.0, 11.188, 0.0], [0.0, 0.0, 11.188]], "sites_fractional": [["Lu", 0.7017, 0.3472, 0.2186], ["O", 0.8715, 0.0166, 0.1321], ["O", 0.8134, 0.8787, 0.889], ["Zr", 0.7944, 0.6511, 0.3215], ["Lu", 0.7033, 0.0329, 0.2394], ["Zr", 0.5704, 0.5706, 0.0874], ["Zr", 0.482, 0.6501, 0.4003], ["Lu", 0.3156, 0.857, 0.5537], ["O", 0.4036, 0.1105, 0.0168], ["O", 0.0173, 0.4614, 0.6532], ["O", 0.0355, 0.1886, 0.0335], ["Lu", 0.3664, 0.6854, 0.8515], ["O", 0.6425, 0.4202, 0.0523], ["O", 0.744, 0.1549, 0.6567], ["O", 0.1641, 0.1907, 0.6234], ["Zr", 0.5895, 0.1377, 0.9949], ["Lu", 0.3631, 0.0757, 0.2754], ["O", 0.3036, 0.0144, 0.4419], ["Lu", 0.5861, 0.0389, 0.6451], ["Zr", 0.9444, 0.5548, 0.785], ["O", 0.6054, 0.4203, 0.6937], ["O", 0.4724, 0.5608, 0.552], ["O", 0.128, 0.8473, 0.5524], ["O", 0.6661, 0.6619, 0.4606], ["Zr", 0.0129, 0.8784, 0.431], ["Lu", 0.1165, 0.946, 0.1651], ["O", 0.5297, 0.1859, 0.5375], ["O", 0.6618, 0.353, 0.4155], ["Zr", 0.7372, 0.2044, 0.4773], ["Lu", 0.7171, 0.2908, 0.7837], ["Lu", 0.9868, 0.12, 0.6521], ["O", 0.8801, 0.6551, 0.1592], ["Zr", 0.1268, 0.8363, 0.8844], ["O", 0.3182, 0.7214, 0.4103], ["Lu", 0.8236, 0.8256, 0.0832], ["Lu", 0.4878, 0.3762, 0.496], ["O", 0.5179, 0.9707, 0.2589], ["Lu", 0.4453, 0.4014, 0.8091], ["O", 0.4572, 0.6911, 0.2025], ["O", 0.9086, 0.9719, 0.5581], ["Lu", 0.2531, 0.7126, 0.2343], ["O", 0.4085, 0.4818, 0.3374], ["O", 0.0213, 0.7172, 0.7991], ["O", 0.7351, 0.8287, 0.2751], ["O", 0.92, 0.5218, 0.3626], ["Zr", 0.01, 0.4052, 0.4683], ["Lu", 0.3694, 0.99, 0.8545], ["O", 0.3893, 0.0238, 0.6638], ["O", 0.0293, 0.0241, 0.3257], ["O", 0.4428, 0.8428, 0.9515], ["O", 0.5478, 0.2556, 0.8635], ["O", 0.6033, 0.1885, 0.1677], ["Zr", 0.4916, 0.856, 0.1279], ["O", 0.1976, 0.1209, 0.1887], ["O", 0.7685, 0.1911, 0.955], ["Zr", 0.2589, 0.387, 0.3], ["Lu", 0.2327, 0.4882, 0.9937], ["O", 0.2768, 0.3364, 0.1231], ["O", 0.5147, 0.8276, 0.4952], ["O", 0.1858, 0.4189, 0.4841], ["O", 0.1845, 0.5379, 0.1936], ["O", 0.945, 0.2138, 0.813], ["O", 0.2158, 0.7004, 0.9811], ["O", 0.1989, 0.0089, 0.948], ["O", 0.6397, 0.9606, 0.0573], ["O", 0.3497, 0.2468, 0.3837], ["Lu", 0.996, 0.5055, 0.178], ["O", 0.8028, 0.1908, 0.3062], ["Lu", 0.8905, 0.8378, 0.7045], ["Lu", 0.6291, 0.8382, 0.8683], ["O", 0.8275, 0.433, 0.8512], ["Lu", 0.1947, 0.3791, 0.692], ["O", 0.5439, 0.6868, 0.7837], ["Lu", 0.9793, 0.1798, 0.2284], ["O", 0.6959, 0.8684, 0.66], ["O", 0.2788, 0.5238, 0.7895], ["O", 0.6459, 0.7257, 0.0359], ["Zr", 0.2322, 0.186, 0.0197], ["O", 0.6554, 0.5497, 0.2543], ["O", 0.0339, 0.4718, 0.9679], ["Zr", 0.3289, 0.1562, 0.554], ["O", 0.683, 0.0289, 0.4429], ["O", 0.8175, 0.6452, 0.7074], ["O", 0.3082, 0.8929, 0.1757], ["O", 0.4261, 0.5324, 0.9754], ["O", 0.8818, 0.3532, 0.1392], ["O", 0.0682, 0.3421, 0.2993], ["O", 0.0137, 0.9674, 0.7835], ["Lu", 0.9192, 0.0439, 0.9373], ["O", 0.2505, 0.3115, 0.8827], ["O", 0.566, 0.0174, 0.8339], ["Lu", 0.6367, 0.6019, 0.6497], ["O", 0.2782, 0.8339, 0.7668], ["O", 0.3692, 0.3233, 0.6459], ["O", 0.0123, 0.8705, 0.0225], ["Zr", 0.6959, 0.8514, 0.4772], ["O", 0.0883, 0.7942, 0.2777], ["O", 0.9157, 0.2605, 0.5169], ["Zr", 0.9214, 0.3203, 0.9626], ["O", 0.8691, 0.7626, 0.4596]]}, "structure_after_r2scan": {"lattice_angstrom": [[11.253, -0.1, 0.134], [-0.1, 11.347, -0.112], [0.134, -0.112, 10.953]], "sites_fractional": [["Lu", 0.6944, 0.3451, 0.2149], ["O", 0.8685, 0.0178, 0.1319], ["O", 0.8186, 0.8763, 0.895], ["Zr", 0.7936, 0.6528, 0.3269], ["Lu", 0.701, 0.0318, 0.2392], ["Zr", 0.5713, 0.5726, 0.0791], ["Zr", 0.4887, 0.6321, 0.3856], ["Lu", 0.3265, 0.8693, 0.5471], ["O", 0.3993, 0.1108, 0.0235], ["O", 0.0153, 0.4571, 0.6562], ["O", 0.0352, 0.1886, 0.0386], ["Lu", 0.368, 0.6838, 0.8462], ["O", 0.6359, 0.4192, 0.0505], ["O", 0.7423, 0.1579, 0.6559], ["O", 0.1525, 0.1938, 0.6133], ["Zr", 0.585, 0.1348, 0.9948], ["Lu", 0.3842, 0.0901, 0.2601], ["O", 0.3135, 0.0212, 0.4309], ["Lu", 0.5731, 0.0387, 0.6374], ["Zr", 0.9421, 0.5513, 0.7902], ["O", 0.6046, 0.4204, 0.6993], ["O", 0.4791, 0.555, 0.5459], ["O", 0.1344, 0.8587, 0.5469], ["O", 0.6554, 0.6831, 0.4611], ["Zr", 0.0161, 0.8752, 0.4285], ["Lu", 0.1326, 0.9478, 0.1648], ["O", 0.5339, 0.1889, 0.5297], ["O", 0.6629, 0.3621, 0.4149], ["Zr", 0.7282, 0.2099, 0.4777], ["Lu", 0.7107, 0.2916, 0.7881], ["Lu", 0.9762, 0.1163, 0.6449], ["O", 0.8803, 0.652, 0.1615], ["Zr", 0.1279, 0.8321, 0.8827], ["O", 0.3411, 0.7274, 0.4078], ["Lu", 0.8318, 0.8225, 0.0878], ["Lu", 0.4846, 0.3719, 0.4892], ["O", 0.5197, 0.9606, 0.2667], ["Lu", 0.442, 0.3947, 0.81], ["O", 0.4547, 0.6842, 0.1917], ["O", 0.8983, 0.9608, 0.5553], ["Lu", 0.2574, 0.7123, 0.2326], ["O", 0.4096, 0.4758, 0.329], ["O", 0.022, 0.7122, 0.8019], ["O", 0.7485, 0.8331, 0.2806], ["O", 0.9116, 0.5198, 0.3677], ["Zr", 0.0036, 0.4044, 0.4676], ["Lu", 0.3693, 0.9853, 0.8593], ["O", 0.3764, 0.0399, 0.6697], ["O", 0.0299, 0.0217, 0.3267], ["O", 0.4447, 0.8395, 0.95], ["O", 0.5403, 0.2511, 0.8652], ["O", 0.5835, 0.1836, 0.1787], ["Zr", 0.4947, 0.8513, 0.128], ["O", 0.2057, 0.1243, 0.1928], ["O", 0.7614, 0.1951, 0.9619], ["Zr", 0.253, 0.3857, 0.2991], ["Lu", 0.2318, 0.4875, 0.9935], ["O", 0.2727, 0.3389, 0.1184], ["O", 0.5272, 0.878, 0.5339], ["O", 0.1809, 0.4218, 0.4807], ["O", 0.1838, 0.5379, 0.197], ["O", 0.9437, 0.2036, 0.8142], ["O", 0.2169, 0.7005, 0.9809], ["O", 0.1976, 0.0065, 0.9525], ["O", 0.6347, 0.9635, 0.0549], ["O", 0.3498, 0.2527, 0.3807], ["Lu", 0.9938, 0.5041, 0.1794], ["O", 0.7941, 0.1946, 0.2999], ["Lu", 0.8947, 0.8287, 0.7073], ["Lu", 0.6336, 0.8421, 0.8664], ["O", 0.8299, 0.4254, 0.8549], ["Lu", 0.191, 0.3796, 0.6908], ["O", 0.5497, 0.6826, 0.7888], ["Lu", 0.974, 0.1735, 0.2338], ["O", 0.7079, 0.8629, 0.6735], ["O", 0.278, 0.5208, 0.7887], ["O", 0.6516, 0.7287, 0.0379], ["Zr", 0.2288, 0.187, 0.0191], ["O", 0.6448, 0.5584, 0.2572], ["O", 0.0342, 0.4683, 0.9688], ["Zr", 0.3176, 0.158, 0.5498], ["O", 0.6928, 0.0334, 0.4424], ["O", 0.8182, 0.6357, 0.7102], ["O", 0.3151, 0.8897, 0.1719], ["O", 0.4257, 0.5316, 0.9722], ["O", 0.8756, 0.3574, 0.1391], ["O", 0.0629, 0.3424, 0.2952], ["O", 0.0166, 0.9626, 0.7802], ["Lu", 0.9233, 0.0406, 0.9386], ["O", 0.2483, 0.3087, 0.879], ["O", 0.5622, 0.017, 0.8334], ["Lu", 0.638, 0.5999, 0.6488], ["O", 0.2827, 0.8319, 0.7636], ["O", 0.3648, 0.3227, 0.6408], ["O", 0.0179, 0.8701, 0.0275], ["Zr", 0.7106, 0.863, 0.4879], ["O", 0.0957, 0.7944, 0.2762], ["O", 0.913, 0.2576, 0.5105], ["Zr", 0.9224, 0.3156, 0.9632], ["O", 0.8745, 0.7535, 0.4658]]}, "run_times": ["r²SCAN and HSE06 on the channel's crystal in our DFT code (4 atoms): 11 s on 16 vCPUs (Intel Xeon).", "melt, quench and vibrations of the glass with PET-MAD, 6 runs (100 atoms): 1,894 to 2,668 s each on 4 vCPUs (AMD EPYC).", "r²SCAN relaxation of the glass in our DFT code, 6 runs (100 atoms): 216 to 602 s each on 16 vCPUs (AMD EPYC).", "levels of the glass in our DFT code, once with HSE06 and twice with dielectric-dependent PBE0, 6 runs (100 atoms): 391 to 844 s each on 16 vCPUs (AMD EPYC, Intel Xeon).", "melt and quench of the insulator on the channel with PET-MAD, 10 runs (285 atoms): 1,438 to 1,776 s each on 16 vCPUs (AMD EPYC).", "r²SCAN relaxation of the stack in our DFT code, 10 runs (375 atoms): 479 to 1,778 s each on 16 vCPUs (AMD EPYC, Intel Xeon)."]}